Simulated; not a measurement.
{"material": "amorphous Al₅₇Si₂₃Mg₂₀ oxide", "nominal_atomic_percent": {"Al": 22.66, "Mg": 7.95, "O": 60.24, "Si": 9.15}, "how_its_cells_were_made": "The learned potential PET-MAD-S 1.6 cooled 6 melts of about 98 atoms (starting temperature 3600 to 4500 K) at 80 to 98 K/ps, with its pressure corrected to DFT's, to 45% of their starting temperature, and then to 300 K in a few ps. VASP, in r²SCAN+rVV10 without spin, then relaxed each glass's atoms and volume at 0 K. Springs kept the hot anions from pairing. So fast a quench leaves more disorder than a real glass has, and the composition may really crystallise or unmix.", "cell": "Number 2 of 6. One cell's values scatter about the glass's.", "atoms_in_the_cell": {"Al": 22, "Mg": 8, "O": 59, "Si": 9}, "structure": {"method": "A learned potential's quench, last relaxed in r²SCAN+rVV10 by our DFT code.", "cubic_cell_side_angstrom": 10.442, "positions_angstrom": {"Al": [[5.67, 10.41, 1.88], [9.75, 2.19, 5.22], [3.5, 8.09, 1.0], [8.24, 8.92, 6.82], [2.64, 6.58, 2.98], [0.96, 7.05, 4.96], [6.42, 8.99, 4.09], [0.36, 4.17, 7.71], [7.16, 2.77, 9.01], [0.17, 7.62, 2.03], [5.9, 6.41, 2.41], [8.04, 1.86, 0.97], [0.07, 0.6, 0.98], [6.47, 7.68, 9.97], [9.53, 9.54, 4.31], [4.55, 1.04, 4.59], [5.04, 9.27, 6.92], [3.51, 4.19, 7.01], [2.24, 0.16, 8.84], [8.34, 9.0, 1.33], [7.45, 0.01, 8.81], [7.31, 6.18, 5.08]], "Mg": [[0.2, 8.68, 9.43], [4.32, 6.87, 5.67], [1.43, 10.31, 5.54], [5.93, 3.34, 1.49], [8.3, 5.41, 10.31], [0.62, 4.49, 2.75], [3.23, 4.8, 9.63], [10.16, 1.27, 8.16]], "O": [[1.86, 3.66, 0.49], [8.85, 0.26, 1.44], [7.36, 3.64, 0.06], [3.87, 2.55, 7.28], [7.02, 3.96, 7.77], [9.38, 8.6, 2.85], [4.01, 7.78, 7.48], [6.24, 1.34, 1.03], [7.48, 9.14, 10.11], [0.01, 3.15, 9.14], [10.07, 4.89, 0.87], [2.88, 1.43, 9.86], [6.84, 6.38, 8.83], [1.22, 10.35, 2.08], [4.25, 7.04, 2.22], [2.94, 0.28, 4.14], [5.19, 0.63, 6.16], [10.28, 0.64, 4.67], [6.73, 9.03, 2.18], [4.01, 10.35, 8.09], [9.68, 8.07, 7.88], [9.56, 5.41, 8.3], [2.07, 4.54, 7.93], [9.99, 3.35, 3.83], [0.4, 6.04, 6.27], [4.78, 8.32, 10.04], [5.67, 0.19, 3.61], [6.06, 5.92, 6.27], [8.02, 2.44, 5.03], [6.55, 7.15, 3.86], [8.39, 7.02, 6.21], [6.85, 6.58, 0.93], [3.05, 1.81, 2.01], [10.13, 2.32, 1.12], [10.39, 2.82, 6.67], [4.33, 2.67, 4.13], [9.71, 7.92, 0.54], [7.94, 9.33, 5.06], [6.09, 1.4, 8.51], [0.49, 0.16, 9.78], [2.29, 8.85, 9.34], [3.08, 6.64, 10.01], [0.37, 8.65, 5.17], [1.4, 0.41, 7.35], [1.93, 7.72, 1.75], [4.32, 3.52, 0.34], [6.63, 9.11, 7.7], [4.61, 5.02, 8.16], [8.73, 0.01, 7.56], [2.67, 7.16, 4.63], [3.84, 4.84, 5.4], [2.7, 4.75, 3.07], [7.7, 2.92, 2.42], [7.98, 4.98, 4.08], [3.86, 9.8, 1.7], [5.33, 4.76, 2.96], [5.15, 8.62, 5.31], [0.58, 6.39, 3.3], [8.27, 1.47, 9.58]], "Si": [[9.62, 6.6, 7.21], [0.23, 3.54, 0.22], [4.05, 4.21, 3.89], [3.09, 2.51, 0.55], [4.74, 1.29, 7.59], [3.52, 7.82, 9.0], [8.3, 3.44, 3.81], [6.18, 5.32, 7.78], [2.71, 0.29, 2.51]]}}, "density": {"method": "The volume that VASP's r²SCAN+rVV10 gave after the learned potential's quench.", "known_error": "It was 4% from the measured density (root mean square) in 45 oxide glasses and dense films.", "g_per_cm3": 2.89}, "thermal_conductivity": {"method": "Calculated by the harmonic theory of Allen and Feldman, in r²SCAN+rVV10 without spin, by our plane-wave PAW DFT code. That relaxed the cell's atoms again at its volume, to 0.003 eV/Å, and found its force constants by perturbation theory, at 500 eV and Γ. They were interpolated to 4×4×4 wavevectors, with the long-ranged forces of the Born charges. A mode's diffusivity sums its couplings to the others by the heat flux, and we gave that sum's delta function a Gaussian's standard deviation of 1.5 meV, which is four spacings of the lower half of the modes. The modes have Bose–Einstein statistics, and the structure is frozen at every temperature. Anharmonicity, the long free paths of sound waves, any electrons' heat and a film's interfaces are left out.", "known_error": "It usually reads low, and it failed its check on films. For about 55 bulk oxide glasses at room temperature, it gave a median 0.8 of the measured value, and 0.65 to 1.1 for eight in ten. About a quarter of those were measured as diffusivities, which we multiplied by our own heat capacities. For 19 oxide and nitride films the median was 0.8 too, but that range was 0.5 to 1.6, and it predicted the changes between one laboratory's films no better than assuming none. In–Zn and In–Ga–Zn oxides read 0.45 to 0.75, and no oxide of Hf or Zr could be checked. Other temperatures are nearly unchecked, and the cold values can be much lower still, as Si₃N₄'s was at 100 K.", "at_300_k_w_per_m_k": 1.27, "along_x_y_and_z_at_300_k_w_per_m_k": [1.2, 1.28, 1.33], "by_temperature_w_per_m_k": {"100 K": 0.54, "150 K": 0.819, "200 K": 1.02, "250 K": 1.17, "300 K": 1.27, "400 K": 1.4, "500 K": 1.48, "600 K": 1.52}}, "dielectric_response": {"method": "Perturbation theory in r²SCAN+rVV10 by our DFT code, on a shifted 2×2×2 mesh, with the ions' part from the harmonic modes at Γ. One soft mode can dominate that part in a cell.", "known_error": "These weren't themselves checked against measurements. In 356 oxide cells both constants were a median 2% above those of a method in VASP, whose static constant erred by about 25% against measured oxides. That one was 1.6 to 1.8 times too high for five of nine films with much La or Zr, and only 0.4 to 0.6 of the four highest measured constants, those of Nb₂O₅, SrTa₂O₆, LaLuO₃ and a bismuth borate.", "electronic_dielectric_constant": 2.64, "static_dielectric_constant": 6.89, "mean_born_charges_e": {"Al": 2.71, "Mg": 2.06, "O": -1.75, "Si": 3.04}}, "run_times": ["r²SCAN+rVV10 relaxation, perturbation theory with a field and Allen–Feldman sums in our DFT code (98 atoms): 346 s on 16 vCPUs (AMD EPYC)."]}